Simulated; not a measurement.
{"formula": "NiMn3Cm4O12", "space_group": "P-1", "property": "magnetic ordering temperature, exchange couplings and magnons", "method": {"name": "r²SCAN+U (U = 2.4 eV on Ni and 1.7 eV on Mn) fit to collinear orders' energies, with a classical Monte Carlo", "program": "The DFT code and UppASD 6.0.2", "known_error": "On oxides and fluorides with a U it was mostly too low, and came within a quarter of the measured ordering temperature for 7 of 9 in our first test but only 1 of 11 in a second, where it gave 0.1 to 2 times the measured one, and it was far too high for a ferromagnetic iodide."}, "notes": ["These values belong to the calculated collinear order, which may well not be the real one, and another order would have others.", "The couplings are from the energies of collinear orders, with the relaxed crystal held. 60 runs were made, in cells of up to 40 atoms. The k-meshes have 45 to 80 points.", "The Curie–Weiss temperature is much rougher than an ordering temperature, and can have the wrong sign where couplings compete.", "With a U the couplings and magnons may still be too strong. Classical spins order too low, which can hide that in the temperature.", "An element's sites are numbered as they come in the structure.", "The remaining notes are on the crystal's structure and ground state.", "Nearly all the compounds of Cm from which the hull is built are copies of like elements' compounds, so a missing competing phase is likelier than usual.", "In our tests on oxides, the gap in r²SCAN with a U missed measured ones by 0.5 eV on average, and was about as often too wide as too narrow.", "r²SCAN+U can choose the wrong magnetic order, or give one to a crystal that really has none."], "caution": "The crystal's structure or ground state is in some doubt; see the notes after the results.", "structure": {"cell": {"a": 5.37, "b": 5.629, "c": 7.692, "alpha": 89.78, "beta": 89.66, "gamma": 89.27}, "sites": [["Ni", "1a", 0, 0, 0], ["Mn", "1b", 0, 0, 0.5], ["Mn", "1e", 0.5, 0.5, 0], ["Mn", "1h", 0.5, 0.5, 0.5], ["Cm", "2i", 0.0157, 0.5645, 0.753], ["Cm", "2i", 0.487, 0.0598, 0.7515], ["O", "2i", 0.0875, 0.0209, 0.2562], ["O", "2i", 0.214, 0.3052, 0.9547], ["O", "2i", 0.2154, 0.3119, 0.548], ["O", "2i", 0.2947, 0.8041, 0.5463], ["O", "2i", 0.3075, 0.7846, 0.9507], ["O", "2i", 0.407, 0.525, 0.2406]], "relaxed_in": "r²SCAN+U (U = 2.4 eV on Ni and 1.7 eV on Mn)", "starting_structure": "a guess, made by putting other elements into another crystal's structure, with its cell estimated from like compounds, by learned potentials and a fit to DFT's volumes"}, "values": {"curie_temperature_K": null}, "ground_state": {"method": "r²SCAN+U", "program": "dft", "energy_above_hull_meV_per_atom": 4, "magnetic_order": "ferrimagnetic", "kind_of_order_is_decided_in_this_method": false}, "notes_on_the_results": {"notes": ["Because of the f moments of Cm, none of the figures below is given as a value.", "They are fitted to E = −Σ J e·e over pairs of unit vectors, so a positive J favours parallel spins. There are 34 couplings, out to 5.2 Å, which take in those of longer bonds. Of the couplings, 15 are too small to tell from none, and taken as none. The fit misses the energies by 0.57 meV per spin, where those energies span 60 meV per spin. The spins are Ni 2.0, Mn1 4.0, Mn2 3.0, Mn3 4.0, Cm1 7.0 and Cm2 7.0 μB, by the orders' net moments. Spin–orbit coupling is left out, and the functional describes the f moments of Cm badly, so what follows may be far from the truth.", "The chief couplings in meV, each with the first atom's number of such neighbours and how their spins lie: Mn1–Cm1 −8.6 (2 at 3.12 Å, opposed); Mn2–Cm2 −4.6 (2 at 3.14 Å, opposed), +1.2 (2 at 3.68 Å, opposed); Mn3–Cm2 −8.2 (2 at 3.14 Å, opposed); Mn2–Cm1 −3.8 (2 at 3.25 Å, opposed); Mn3–Cm1 −4.1 (2 at 3.26 Å, opposed), −2.8 (2 at 3.42 Å, opposed); Mn1–Cm2 −4.1 (2 at 3.28 Å, opposed), −2.8 (2 at 3.37 Å, opposed); Ni–Mn1 +7.7 (2 at 3.85 Å, parallel); Mn2–Mn3 +24.2 (2 at 3.85 Å, parallel); Ni–Mn2 +11.8 (2 at 3.86 Å, parallel), +10.7 (2 at 3.91 Å, parallel); Mn1–Mn3 +13.7 (2 at 3.86 Å, parallel), +29.9 (2 at 3.91 Å, parallel); Cm2–Cm2 −5.0 (1 at 3.93 Å, parallel); Cm1–Cm2 −4.3 (1 at 3.95 Å, parallel), −3.9 (1 at 4.04 Å, parallel); Cm1–Cm1 −3.5 (1 at 3.97 Å, parallel).", "All of one atom's couplings add up to: Ni +60.4, Mn1 +134, Mn2 +108, Mn3 +166, Cm1 +7.51, Cm2 +5.26 meV. In such a sum each counts as positive where it favours this order. In the model, parallel spins lie 19 meV per spin above this order, with the structure held.", "Cooled in UppASD, the model ends in a spiral or canted state, 0.64 meV per spin below this order. That gain is 2.0% of the cooled state's energy. In that state the Cm1–Cm2 pairs at 3.95 Å that are parallel in this order have a mean cosine of −0.13, and the Cm1–Cm2 pairs at 4.04 Å that are parallel in this order have a mean cosine of −0.02. The gain is under twice what the fit misses its own energies by, so it doesn't show which state is really lower.", "In a classical Monte Carlo (UppASD) the cooled state orders at 273 K, against 426 K in mean field. That state isn't the collinear order that was calculated. The Curie–Weiss temperature is −28 K for these classical spins. In a ferrimagnet the Curie–Weiss temperature describes only the susceptibility far above the transition, and says little about the transition itself.", "With the same couplings, quantum spins that all had one S would have mean-field and Curie–Weiss temperatures (S + 1)/S times as large as these classical ones. But the model's moments differ in size, and if the real spins do too, no such factor holds.", "The remaining notes are on the crystal's structure and ground state.", "The magnetic order is undecided, since the lowest states are too close to rank with confidence."]}, "run_times": {"this_property": ["r²SCAN+U single point, 60 runs (spin-polarised): from 28 s (20 atoms, 80 k-points) to 3.9 min (40 atoms, 45 k-points) on 16 vCPUs, summing to 1.7 h.", "UppASD, classical Heisenberg Monte Carlo temperature scan with the model's ground state (8 spins and 36 couplings per cell, supercells of some thousands of spins): 61 s on 16 vCPUs (AMD EPYC).", "Together these used 27 vCPU-hours."]}}